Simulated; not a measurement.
{"material": "amorphous SiO₂/largely crystalline HfO₂ with an oxide layer of 75% Lu and 25% Pm", "family": "dipole layers between amorphous silica and largely crystalline hafnia", "design": {"dopant": "Pm", "codopant": "Lu", "share": 75}, "added_cations_1e14_per_cm2": {"Lu": 5.44, "Pm": 1.81}, "method": "Learned potentials made this structure. NEP89 quenched the two films, and PET-MAD relaxed them, and then, with every mass set to 25 u, melted the middle of the stack at 5000 K, held it at 3200 K for 4.5 ps, cooled it to 1400 K in 9 ps and then to 100 K, and relaxed it. r²SCAN in our DFT code at 500 eV (PAW, Γ point, dipole correction) then relaxed it for up to 12 steps, towards 0.12 eV/Å. Atoms tagged 0 stayed where the potentials put them, and those tagged 2 moved as one body. The undoped stacks' and crystalline oxides' values were calculated beforehand in our DFT code, with the same PAW files. A threshold shift is the vacuum step of a blank, which is the same stack with a layer of HfO₂, less this stack's. The learned potential is poor for open 4f shells, so it melted La in place of Pm, and only the DFT relaxation tells the two apart. There Pm is trivalent, with its 4f electrons held in the core, so their levels are left out of the gap.", "check_against_measurements": "This method missed its check: for six elements, differences between mean shifts were 0.32 V off, where 0.25 was allowed and predicting no change gives 0.44. That supports a large change's direction, and not its size. The other quantities are unchecked. No measured shift was compared for Lu. No measured shift was compared for Pm.", "limits": "There is no silicon channel, gate metal or fixed charge, and the layer was put at the interface by hand. The potentials have no explicit long-range electrostatics. PET-MAD's energies favour large dipoles more than r²SCAN's do, so it probably exaggerates differences between layers. The slab's free faces can set its gap. The melt's height is fixed by an assumed volume for each oxide, which the added thickness mostly repeats.", "note": "This is one small glass. Its step scatters from glass to glass by 0.6 to 1.2 V, depending on the layer, so only the mean of many is a prediction. A state's shares are as our DFT code divides it among the atoms, and another division would give other shares.", "caution": "Some of these results are doubtful; see the notes after them.", "zero_of_the_shifts": "The blank only adds HfO₂ to HfO₂, which should shift nothing, yet its vacuum step lies 0.26 ± 0.05 V from that of the stack with no layer, for an unknown cause. So the zero of these shifts is unsure by about that much, and those from the blank were mostly more negative than the measured ones.", "threshold_shift_of_all_cells_V": {"mean": -0.288, "standard_error": 0.068, "cells": 128, "mean_from_the_stack_with_no_layer": -0.024}, "r2SCAN": {"vacuum_step_hafnia_less_silica_eV": -1.766, "slab_gap_eV": 3.599, "highest_filled_state_shares": {"Si": 0.02, "O": 0.92, "Hf": 0.0, "Lu": 0.05, "Pm": 0.0}, "lowest_empty_state_shares": {"Si": 0.0, "O": 0.4, "Hf": 0.58, "Lu": 0.0, "Pm": 0.02}, "threshold_shift_V": -0.539, "largest_force_left_eV_per_angstrom": 0.107, "dopants": {"Lu": {"effective_coordination_number": 5.79, "oxygen_bond_angstrom": 2.237, "share_of_its_oxygens_on_Si": 0.77, "share_of_its_oxygens_on_Hf": 0.35}, "Pm": {"effective_coordination_number": 5.83, "oxygen_bond_angstrom": 2.385, "share_of_its_oxygens_on_Si": 0.46, "share_of_its_oxygens_on_Hf": 0.69}}, "Si_O_Si_bridges": 36, "oxygens_on_one_Si": 24, "O_O_bonds": 0}, "structure_from_the_learned_potentials": {"cell_angstrom": [10.5, 10.5, 29.0], "elements": "Si O Si Si Si O O Si O O Si O O O O O Si O Si O O O O Si O Si Si O O O O Si O O O Si Si Si O O O Si Si Si Si O Si O O O O O O Si O O Si O O O O O O O O O Si O O Si O O Hf Hf O O O O Hf O Hf O O O O O O O Hf O O O O Hf Hf O O O Hf Hf O O Hf Hf O O O Hf O O O O O O O Hf Hf O Hf O O O O O O O O Hf O Hf O Hf Hf O O Hf O Hf O Hf O Hf Hf O O O O O O O Lu Lu Lu O O O O Pm O Lu Pm Lu Lu O", "tags": "00010100000110000111010101100011010000111011011010101100001101001110101121222121112211121121222212212221221122112221221111221112121121122122111111111111111111111111", "positions_angstrom": [[4.517, 4.554, 6.129], [3.075, 4.313, 6.822], [4.161, 9.939, 6.146], [8.233, 9.514, 10.194], [8.043, 7.101, 6.212], [4.219, 0.273, 10.167], [4.951, 3.144, 5.472], [3.866, 0.668, 8.627], [1.1, 3.578, 8.489], [8.564, 9.489, 8.578], [5.426, 1.963, 6.489], [7.186, 0.105, 10.78], [0.177, 1.454, 11.261], [9.339, 2.092, 8.217], [1.422, 2.11, 6.382], [8.844, 5.83, 5.615], [1.598, 0.598, 6.962], [5.49, 7.838, 18.076], [9.071, 8.436, 16.097], [9.544, 9.584, 11.132], [9.036, 8.365, 6.274], [5.842, 6.154, 9.609], [6.899, 2.22, 7.055], [5.587, 3.584, 15.151], [2.257, 0.732, 8.441], [6.664, 6.726, 10.904], [10.161, 0.236, 12.17], [7.51, 6.721, 7.709], [4.508, 1.939, 7.843], [8.569, 0.456, 6.32], [0.046, 5.282, 13.893], [1.591, 4.832, 13.581], [5.689, 4.797, 7.236], [5.22, 1.245, 12.221], [2.621, 10.382, 5.927], [6.006, 6.187, 8.008], [9.541, 4.578, 6.331], [8.461, 1.982, 6.836], [7.864, 5.699, 11.28], [7.323, 8.171, 10.51], [3.494, 2.747, 10.48], [9.264, 9.726, 7.11], [3.964, 1.484, 11.3], [9.799, 6.072, 15.093], [1.624, 3.633, 6.936], [2.409, 2.455, 17.951], [6.41, 9.397, 15.292], [5.227, 0.574, 5.674], [8.469, 5.239, 15.429], [0.638, 4.596, 6.071], [0.886, 9.964, 12.97], [5.017, 7.252, 7.287], [2.484, 0.485, 14.817], [2.43, 10.34, 13.298], [9.304, 4.631, 7.964], [4.519, 5.859, 5.138], [5.155, 7.275, 5.661], [0.322, 10.137, 7.155], [6.502, 2.654, 14.208], [6.101, 7.785, 15.187], [6.736, 7.377, 5.277], [0.392, 6.178, 16.284], [4.384, 8.617, 5.24], [4.37, 9.854, 7.786], [4.3, 5.521, 17.091], [9.856, 3.93, 10.383], [8.383, 4.147, 11.261], [8.979, 3.137, 5.814], [2.678, 1.126, 12.253], [10.008, 3.449, 8.849], [9.053, 0.835, 13.221], [8.713, 3.582, 12.736], [3.753, 2.85, 22.342], [2.046, 6.374, 19.76], [8.996, 1.439, 21.857], [3.755, 1.478, 23.816], [2.006, 3.968, 22.04], [5.448, 2.601, 18.302], [0.254, 2.853, 22.337], [6.639, 5.315, 18.818], [5.398, 1.352, 19.843], [1.741, 3.282, 14.103], [5.502, 1.439, 21.856], [3.751, 6.738, 23.787], [3.702, 7.794, 20.22], [0.43, 5.178, 19.828], [8.802, 1.929, 18.087], [2.008, 9.224, 22.028], [7.388, 3.405, 18.331], [6.977, 0.153, 19.492], [7.254, 4.298, 23.86], [0.451, 0.061, 19.959], [3.75, 4.296, 23.862], [0.257, 8.108, 22.308], [5.502, 5.446, 23.426], [9.002, 3.965, 22.045], [9.036, 9.544, 18.776], [3.759, 9.534, 23.846], [9.006, 0.183, 23.434], [0.564, 9.122, 18.495], [5.501, 3.966, 22.05], [0.256, 4.298, 23.855], [7.256, 8.104, 22.312], [5.354, 6.691, 19.738], [0.253, 6.738, 23.78], [5.499, 6.693, 21.834], [7.104, 7.881, 20.076], [0.367, 3.681, 18.304], [5.511, 9.222, 22.031], [2.006, 6.698, 21.83], [0.429, 7.803, 20.098], [2.606, 5.804, 14.431], [7.251, 1.48, 23.817], [0.258, 9.535, 23.846], [0.255, 1.479, 23.807], [9.051, 0.907, 19.748], [3.758, 8.105, 22.31], [7.251, 6.738, 23.788], [3.873, 3.925, 18.273], [3.68, 2.586, 20.22], [5.646, 9.981, 16.655], [9.069, 4.516, 18.086], [8.998, 6.694, 21.831], [7.26, 9.535, 23.851], [7.304, 2.621, 20.23], [3.852, 5.241, 19.812], [0.319, 2.494, 19.948], [2.005, 5.446, 23.419], [0.41, 2.855, 16.373], [7.251, 2.852, 22.343], [3.422, 7.942, 15.781], [7.085, 9.12, 18.218], [9.003, 5.446, 23.421], [10.453, 9.002, 16.607], [2.095, 7.634, 18.091], [5.508, 0.184, 23.435], [2.009, 1.441, 21.855], [2.25, 2.224, 15.706], [9.006, 9.223, 22.029], [2.009, 0.184, 23.432], [4.137, 3.034, 15.782], [2.172, 1.165, 19.596], [2.433, 6.354, 16.441], [6.666, 3.763, 16.434], [2.018, 4.932, 17.974], [1.987, 10.398, 17.922], [3.982, 0.067, 19.412], [3.565, 9.19, 13.009], [7.323, 3.136, 10.659], [5.605, 7.213, 12.062], [5.57, 9.528, 11.898], [4.418, 7.065, 13.952], [1.514, 3.018, 11.098], [7.935, 9.622, 15.982], [8.226, 7.517, 17.253], [1.839, 4.838, 12.026], [9.274, 7.588, 14.744], [8.917, 2.944, 14.876], [6.338, 9.969, 13.815], [7.271, 1.766, 12.278], [8.99, 6.397, 19.468], [3.756, 9.173, 17.516], [6.517, 6.037, 16.432], [5.434, 5.146, 14.65]]}, "structure_after_r2SCAN": {"cell_angstrom": [10.5, 10.5, 29.0], "elements": "Si O Si Si Si O O Si O O Si O O O O O Si O Si O O O O Si O Si Si O O O O Si O O O Si Si Si O O O Si Si Si Si O Si O O O O O O Si O O Si O O O O O O O O O Si O O Si O O Hf Hf O O O O Hf O Hf O O O O O O O Hf O O O O Hf Hf O O O Hf Hf O O Hf Hf O O O Hf O O O O O O O Hf Hf O Hf O O O O O O O O Hf O Hf O Hf Hf O O Hf O Hf O Hf O Hf Hf O O O O O O O Lu Lu Lu O O O O Pm O Lu Pm Lu Lu O", "tags": "00010100000110000111010101100011010000111011011010101100001101001110101121222121112211121121222212212221221122112221221111221112121121122122111111111111111111111111", "positions_angstrom": [[4.517, 4.554, 6.129], [3.075, 4.313, 6.822], [4.161, 9.939, 6.146], [8.34, 9.51, 10.187], [8.043, 7.101, 6.212], [4.305, 0.245, 10.136], [4.951, 3.144, 5.472], [3.866, 0.668, 8.627], [1.1, 3.578, 8.489], [8.564, 9.489, 8.578], [5.426, 1.963, 6.489], [7.303, 0.115, 10.732], [0.309, 1.436, 11.134], [9.339, 2.092, 8.217], [1.422, 2.11, 6.382], [8.844, 5.83, 5.615], [1.598, 0.598, 6.962], [5.864, 7.814, 17.844], [9.439, 8.406, 15.885], [9.654, 9.58, 11.117], [9.036, 8.365, 6.274], [5.897, 6.133, 9.61], [6.899, 2.22, 7.055], [5.869, 3.563, 15.04], [2.257, 0.732, 8.441], [6.791, 6.72, 10.843], [10.33, 0.247, 12.1], [7.51, 6.721, 7.709], [4.508, 1.939, 7.843], [8.569, 0.456, 6.32], [0.369, 5.27, 13.675], [1.907, 4.823, 13.361], [5.689, 4.797, 7.236], [5.361, 1.28, 12.153], [2.621, 10.382, 5.927], [6.006, 6.187, 8.008], [9.541, 4.578, 6.331], [8.461, 1.982, 6.836], [7.983, 5.714, 11.258], [7.441, 8.161, 10.464], [3.65, 2.722, 10.346], [9.264, 9.726, 7.11], [4.109, 1.503, 11.235], [10.135, 6.022, 14.895], [1.624, 3.633, 6.936], [2.672, 2.444, 17.741], [6.738, 9.376, 15.086], [5.227, 0.574, 5.674], [8.813, 5.197, 15.269], [0.638, 4.596, 6.071], [1.057, 9.947, 12.867], [5.017, 7.252, 7.287], [2.699, 0.476, 14.697], [2.601, 10.336, 13.181], [9.304, 4.631, 7.964], [4.519, 5.859, 5.138], [5.155, 7.275, 5.661], [0.322, 10.137, 7.155], [6.757, 2.541, 14.176], [6.443, 7.766, 14.993], [6.736, 7.377, 5.277], [0.733, 6.145, 16.082], [4.384, 8.617, 5.24], [4.37, 9.854, 7.786], [4.655, 5.529, 16.939], [9.939, 3.954, 10.374], [8.496, 4.161, 11.263], [8.979, 3.137, 5.814], [2.815, 1.131, 12.154], [10.008, 3.449, 8.849], [9.287, 0.882, 13.196], [8.867, 3.606, 12.719], [4.103, 2.808, 22.094], [2.373, 6.336, 19.526], [9.346, 1.397, 21.609], [4.105, 1.435, 23.569], [2.356, 3.926, 21.792], [5.796, 2.63, 18.113], [0.604, 2.811, 22.09], [7.04, 5.336, 18.648], [5.745, 1.329, 19.596], [2.108, 3.288, 13.891], [5.852, 1.397, 21.608], [4.101, 6.695, 23.54], [4.048, 7.782, 19.972], [0.75, 5.167, 19.603], [9.172, 1.987, 17.847], [2.358, 9.182, 21.78], [7.732, 3.434, 18.149], [7.32, 0.141, 19.248], [7.604, 4.256, 23.613], [0.8, 0.042, 19.739], [4.1, 4.253, 23.615], [0.607, 8.065, 22.061], [5.852, 5.404, 23.178], [9.352, 3.922, 21.798], [9.394, 9.607, 18.504], [4.109, 9.491, 23.599], [9.356, 0.141, 23.186], [0.899, 9.112, 18.259], [5.851, 3.923, 21.803], [0.606, 4.256, 23.607], [7.606, 8.062, 22.065], [5.697, 6.668, 19.496], [0.603, 6.695, 23.532], [5.849, 6.65, 21.586], [7.478, 7.864, 19.846], [0.656, 3.681, 18.087], [5.861, 9.18, 21.783], [2.356, 6.655, 21.582], [0.72, 7.771, 19.841], [2.914, 5.777, 14.242], [7.601, 1.437, 23.57], [0.608, 9.493, 23.599], [0.606, 1.436, 23.56], [9.408, 0.924, 19.499], [4.108, 8.063, 22.062], [7.601, 6.696, 23.541], [4.176, 3.887, 18.053], [4.015, 2.563, 19.98], [5.996, 9.972, 16.452], [9.391, 4.565, 17.911], [9.348, 6.652, 21.583], [7.61, 9.492, 23.604], [7.662, 2.581, 20.002], [4.186, 5.224, 19.592], [0.629, 2.48, 19.739], [2.355, 5.404, 23.171], [0.669, 2.888, 16.122], [7.601, 2.809, 22.096], [3.744, 7.917, 15.602], [7.457, 9.105, 17.999], [9.353, 5.403, 23.173], [10.819, 9.0, 16.36], [2.431, 7.612, 17.879], [5.859, 0.141, 23.187], [2.359, 1.399, 21.607], [2.503, 2.241, 15.516], [9.356, 9.18, 21.781], [2.359, 0.141, 23.185], [4.417, 3.053, 15.692], [2.506, 1.136, 19.359], [2.76, 6.327, 16.25], [7.001, 3.772, 16.275], [2.342, 4.905, 17.757], [2.332, 10.374, 17.707], [4.33, 0.057, 19.181], [3.74, 9.201, 12.886], [7.437, 3.154, 10.657], [5.737, 7.231, 11.975], [5.667, 9.531, 11.766], [4.704, 7.009, 13.83], [1.657, 3.015, 10.924], [8.273, 9.562, 15.762], [8.643, 7.497, 17.092], [2.127, 4.844, 11.805], [9.596, 7.534, 14.545], [9.122, 2.93, 14.789], [6.6, 9.973, 13.628], [7.439, 1.727, 12.24], [9.321, 6.391, 19.258], [4.11, 9.146, 17.32], [6.884, 6.046, 16.256], [5.756, 5.106, 14.493]]}, "notes_on_the_results": {"known_limit": "Where our DFT code holds a lanthanide's 4f shell in the core, it uses pslibrary's PAW files with an added f projector. That projector was set by agreement with VASP, so a repeat in VASP isn't wholly independent. "}, "run_times": ["melt and quench of 2 cells with the learned potential PET-MAD, 64 runs (164 atoms): 2,552 to 5,030 s each on 4 vCPUs (AMD EPYC, Intel Xeon).", "r²SCAN relaxation in our DFT code, 128 runs (164 atoms): 147 to 1,136 s each on 16 vCPUs (AMD EPYC, Intel Xeon).", "HSE06 single point in our DFT code, 4 runs (164 atoms): 464 to 1,301 s each on 16 vCPUs (AMD EPYC, Intel Xeon)."]}